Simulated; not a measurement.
{"fragment": "TaHCp2(NH)", "formula": "TaC10H12N", "abbreviations": {"Cp": "cyclopentadienyl, C5H5"}, "face": "ε-TaN(10-11)", "about": "Part of a network of reactions for the thermal atomic layer deposition of TaN on itself. The slab was cut from the crystal at rev-vdW-DF2's lattice (a = 5.210, c = 2.913 Å), and is 9.2 Å thick, with its lowest 58% of atoms held and N outermost. In rev-vdW-DF2 it had the lowest surface energy of 12 endings with the film's own formula, of 4 low-index faces that aren't polar, each in its smallest cell. In rev-vdW-DF2's tests of this slab with Cl, CO and an adatom, a finer k-mesh than the energies' moved an energy of adsorption by up to 0.02 eV (0.7%), a wider cell (where the site was the same) by 0.006 eV (0.3%), and more held layers by 0.03 eV (1.1%), where the percentages are of those energies' mean size. Vibrations are taken on a rigid slab, so by the reduced mass the stretch of a bond to one of its N, other than H's, can be a quarter or more too low. The film is taken to be this form of the crystal, though it may grow in another, or be amorphous.", "method": "Plane-wave PAW DFT. rev-vdW-DF2 made the structures and vibrations, from starts that learned potentials proposed, and r²SCAN+rVV10, optB88-vdW and RPBE are single points on those structures. optB88-vdW is close kin to rev-vdW-DF2, so their agreement shows little, and RPBE has no dispersion, so it binds large fragments too weakly. A star marks what is adsorbed. Each fragment is alone in its cell on a clean face, where a film that grows is crowded and rough. Energies are electronic, with no zero-point energy unless they say so. The slab is Ta84N84, with its lowest 98 atoms held, in a cell of 1.96 nm² by 27.5 Å, with a dipole correction. Its k-mesh is 2×2 shifted for structures and 2×2 shifted for energies, which are extrapolated from a Gaussian smearing of 0.2 eV. Each energy had a search for lower electronic states. rev-vdW-DF2's also tested for a magnet, and the other methods have spin only where it found one. Free molecules and solids were relaxed in rev-vdW-DF2 too, in cells and meshes of their own, and each method has one cutoff for them and the slab. Atoms count as bonded within 1.22 times the sum of their covalent radii plus 0.1 Å, and hollows of different stacking aren't told apart. Wavenumbers are with the slab held still, so by the reduced mass the stretch of a bond to one of its atoms is too low, by up to about half where that atom is much the lighter.", "search": "The learned potential PET-MAD relaxed 112 starts, which were made by docking it at random sites. It then tried 96 changes to the lowest. Another learned potential relaxed 144 more starts. DFT relaxed 5 of the proposed structures. Its state came from none of those searches' starts, but from a second search or a saddle's descent.", "known_errors": ["Against 9 binding energies of H, O and small molecules on Ru, Rh and Ir, derived from measurements, the mean absolute error was 0.33 eV (29% of the mean size) in rev-vdW-DF2, 0.49 (43%) in r²SCAN+rVV10, 0.33 (29%) in optB88-vdW and 0.29 (25%) in RPBE. In rev-vdW-DF2, all of them were too strong. RPBE's error is mostly that of NH₃ and two alkanes, which it binds too weakly or not at all. In rev-vdW-DF2, 7 differences between them of over 0.2 eV (0.61 on average) were 25% off, and 100% had the right sign. So rev-vdW-DF2 missed our pass mark (0.2 eV and 25%, with differences under 50% off and 85% right in sign). Trends between faces are barely tested. No measured case had a halogen, a precursor or a large ligand, or was on Mo or a compound.", "In all 26 whole reactions that were checked against tabulated enthalpies (of metal halides, carbonyls and RuO₄), all four methods put the way from the gaseous precursor to the film too far uphill, by a mean 1.6 to 1.9 eV a molecule (47% to 57% of the mean size). Their spread doesn't show this error, and how it's shared among the steps is unknown.", "A random 75 early fragments were searched again, about three times as hard and from another seed. In rev-vdW-DF2 that found a state over 0.1 eV lower (3% of a mean formation energy) in 6 of them, by at most 0.8 eV. The larger ones among them had had about 50 to 65 starts on PET-MAD, where later ones have 112."], "first_starts_that_became_something_else_on_PET-MAD": {"TaCp2(NH)* + H*": 15, "TaHCp(NH)* + (Cp)*": 6, "TaH2(cyclo[CCHCHCHCH])Cp(NH)*": 3, "TaH(cyclo[CCHCHCHCH])Cp(NH)* + H*": 2, "others": 5}, "formation_energy_eV": {"reaction": "Ta(solid) + 10 CH4(g) + NH3(g) → TaHCp2(NH)* + 15.5 H2(g)", "rev-vdW-DF2": 6.04, "r²SCAN+rVV10": 7.01, "optB88-vdW": 6.02, "RPBE": 10.39, "range": "4.37 eV, 59% of their mean size (0.99 eV without RPBE)", "signs": "agree"}, "in_rev-vdW-DF2": {"bonded": "Ta to 2 N and 4 Ta; C to 2 Ta (×2); C to 1 Ta (×2); C to 1 N and 2 Ta; H to 2 Ta; N to 2 Ta", "bonds_to_the_slab_Å": {"Ta1–N(s)": [2.11, 2.12], "Ta1–Ta(s)": [2.87, 3.04, 3.31, 3.32], "C12–Ta(s)": [2.34, 2.4], "C14–Ta(s)": [2.37, 2.39], "C16–Ta(s)": [2.36], "C18–Ta(s)": [2.4], "C20–N(s)": [1.48], "C20–Ta(s)": [2.63, 2.68], "H22–Ta(s)": [2.05, 2.11], "N23–Ta(s)": [2.16, 2.19]}, "own_bonds_Å": {"Ta1–C2": 2.54, "Ta1–C4": 2.52, "C2–C4": 1.42, "Ta1–C6": 2.49, "C4–C6": 1.42, "Ta1–C8": 2.51, "C6–C8": 1.42, "Ta1–C10": 2.54, "C2–C10": 1.42, "C8–C10": 1.42, "C12–C14": 1.52, "Ta1–C16": 2.58, "C14–C16": 1.53, "Ta1–C18": 2.53, "C16–C18": 1.5, "C12–C20": 1.59, "C18–C20": 1.59, "Ta1–H22": 2.09, "Ta1–N23": 2.17}, "bader_charge_e": -1.09, "bader_charges_e": {"Ta1": 2.13, "C2": -0.12, "C4": -0.14, "C6": -0.15, "C8": -0.12, "C10": -0.12, "C12": -0.47, "C14": -0.42, "C16": -0.35, "C18": -0.43, "C20": 0.33, "N23": -1.41}, "work_function_eV": {"clean": 4.27, "with_it": 3.53}, "d_band_centre_of_the_bonded_atoms_when_clean_eV": 0.92, "largest_move_of_a_slab_atom_Å": 0.21, "wavenumbers_cm-1": "75 93 99 136 146 161 218 230 258 268 280 309 360 375 402 452 455 507 533 582 587 607 630 659 751 775 786 806 817 825 826 832 834 848 877 896 905 914 921 931 1001 1011 1020 1021 1048 1060 1062 1066 1132 1145 1151 1172 1221 1235 1253 1261 1267 1368 1368 1434 1436 2864 2885 2950 3021 3025 3112 3130 3141 3145 3160 3260", "poses_and_their_eV_above_it_on_the_structures_mesh": [["Ta to 2 N and 4 Ta; C to 2 Ta (×2); C to 1 Ta (×2); C to 1 N and 2 Ta; H to 2 Ta; N to 2 Ta", 0.0], ["Ta to 1 N and 2 Ta; C to 1 Ta (×2); C to 2 Ta (×2); C to 3 Ta; N to 2 Ta", 0.71], ["Ta to 1 N and 4 Ta; C to 1 Ta (×2); C to 2 Ta; C to 3 Ta; H to 1 Ta; N to 2 Ta", 0.71], ["Ta to 1 N and 4 Ta; C to 1 Ta; H to 1 Ta; H to 2 Ta; N to 2 Ta", 0.88], ["Ta to 1 N and 2 Ta; C to 2 Ta; C to 1 Ta; H to 1 Ta; N to 2 Ta", 0.89]], "structure_Å": "Ta1 0.00 0.00 1.14; C2 -1.00 -0.59 3.40; H3 -2.06 -0.42 3.54; C4 0.03 0.36 3.63; H5 -0.11 1.36 4.02; C6 1.27 -0.24 3.27; H7 2.25 0.23 3.31; C8 1.00 -1.56 2.83; H9 1.73 -2.27 2.46; C10 -0.40 -1.77 2.91; H11 -0.92 -2.68 2.60; C12 0.08 4.70 0.85; H13 0.14 5.61 1.46; C14 -1.16 3.85 1.07; H15 -1.93 4.25 1.77; C16 -0.73 2.45 1.51; H17 -1.31 2.13 2.38; C18 0.77 2.37 1.56; H19 1.21 2.15 2.54; C20 1.35 3.80 1.18; H21 1.84 4.23 2.07; H22 2.02 0.02 0.58; N23 -2.04 -0.51 0.63; H24 -2.25 -1.42 1.07; Ta(s) -1.12 -1.04 -1.29; Ta(s) -1.52 2.29 -0.71; Ta(s) 2.18 -1.53 -0.85; N(s) -0.06 0.80 -0.81; Ta(s) 1.87 1.77 -0.48; N(s) 0.35 -1.80 0.07; Ta(s) 0.99 4.60 -1.30; Ta(s) -1.71 5.51 -0.53; N(s) 2.36 3.72 0.10; Ta(s) -3.80 0.04 -0.49"}, "run_times": ["a search for a fragment's poses with the learned potential PET-MAD (192 atoms): 2,172 s on 16 vCPUs (Intel Xeon).", "relaxations with a learned potential, and not DFT (192 atoms): 45 s on one shared H100.", "a run of the DFT code that needed more memory, 3 runs (168 to 192 atoms): 312 to 903 s each on 16 vCPUs (AMD EPYC, Intel Xeon).", "rev-vdW-DF2 relaxation of a slab (192 atoms): 7,918 s on 32 vCPUs (Intel Xeon).", "rev-vdW-DF2 relaxation of a slab, 5 runs (168 to 192 atoms): 202 to 3,718 s each on 16 vCPUs (AMD EPYC, Intel Xeon).", "rev-vdW-DF2 single point on a slab, with a search for lower electronic states, 2 runs (168 to 192 atoms): 890 to 1,075 s each on 32 vCPUs (AMD EPYC).", "r²SCAN+rVV10 single point on a slab, with a search for lower electronic states, 2 runs (168 to 192 atoms): 678 to 1,000 s each on 16 vCPUs (AMD EPYC, Intel Xeon).", "optB88-vdW single point on a slab, with a search for lower electronic states, 2 runs (168 to 192 atoms): 211 to 496 s each on 16 vCPUs (AMD EPYC, Intel Xeon).", "RPBE single point on a slab, with a search for lower electronic states, 2 runs (168 to 192 atoms): 205 to 431 s each on 16 vCPUs (AMD EPYC, Intel Xeon).", "rev-vdW-DF2 single point on a slab, with a search for lower electronic states (168 atoms): 192 s on 16 vCPUs (AMD EPYC).", "rev-vdW-DF2 force constants of an adsorbate by finite differences in the DFT code, 4 runs (192 atoms): 3,647 to 5,490 s each on 16 vCPUs (AMD EPYC, Intel Xeon)."]}